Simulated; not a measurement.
{"formula": "NaAl(CO3)(OH)2", "space_group": "Imma", "property": "Bader charges", "method": {"name": "r²SCAN, with Bader's analysis of the density", "program": "our DFT code", "known_error": "In our tests on over 100 crystals, our DFT code's and VASP's mean charges of an element differed by 0.01 e in the median, and by about 0.3 e at most, in perchlorates, where our DFT code's match a calculation with all the electrons."}, "notes": ["Sites are numbered by element in the order of the structure's list, and are given only where an element's atoms differ by 0.05 e or more.", "A Bader charge is not an oxidation state: in a salt it's usually smaller, and in an alloy it also counts how the atoms share the space.", "Our own script averages the atoms' charges, and gives any maximum of the density on a bond between two like atoms of a non-metal or metalloid to those atoms.", "The remaining notes are on the crystal's structure and ground state.", "The gap in r²SCAN is typically 20 to 30% too narrow, by our tests."], "values": {"mean_charges_e": {"Na": 0.9, "Al": 2.6, "H": 0.65, "C": 2.36, "O": -1.43}, "charges_of_unlike_sites_e": {"O1": -1.32, "O2": -1.52, "O3": -1.4}, "mean_basin_volumes_Å3": {"Na": 9.0, "Al": 3.1, "H": 1.6, "C": 3.2, "O": 15.6}}, "structure": {"cell": {"a": 5.577, "b": 6.731, "c": 10.38}, "sites": [["Na", "4a", 0, 0, 0], ["Al", "4c", 0.25, 0.25, 0.25], ["H", "8h", 0, 0.0502, 0.72], ["C", "4e", 0, 0.25, 0.4983], ["O", "4e", 0, 0.25, 0.6192], ["O", "8h", 0, 0.0677, 0.2246], ["O", "8i", 0.2018, 0.25, 0.4352]], "relaxed_in": "r²SCAN", "starting_structure": "a calculated one from the Materials Project"}, "ground_state": {"method": "r²SCAN", "program": "our DFT code", "energy_above_hull_meV_per_atom": 0, "magnetic_order": "none"}, "notes_on_the_results": {"notes": ["The remaining notes are on the crystal's structure and ground state.", "The crystal's relaxation began in space group Ima2 with 20 atoms in the primitive cell, and ended within 0.03 Å of the higher symmetry of space group Imma."]}, "run_times": {"this_property": ["Our DFT code, r²SCAN single point with Bader charges (20 atoms, 240 k-points): 29 s on 4 vCPUs (AMD EPYC)."]}}